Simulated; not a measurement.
{"formula": "BaFeRuP2", "space_group": "I-4m2", "property": "magnetic ground state among collinear orders", "method": {"name": "r²SCAN", "program": "dft", "known_error": "On metals of V to Ni other than oxides and halides in our tests, it told rightly whether a magnet has a net moment or is an antiferromagnet in 82 of 96, made strong magnets' net moments 14% too large on average, and gave moments to 13 of 22 that have no magnetic order. Its competing phases and elements may have used any of our builds. Put on one zero, their energies agreed within 0.13 meV per atom in nine of ten, but about one magnetic run in fifty ended in another state."}, "notes": ["The moments are spins alone, and a site's is that within a sphere whose radius is about 0.4 of its atom's shortest bond.", "r²SCAN puts the magnetic metals Cr, Fe and Co too low in energy beside many of their compounds, so one that has been made can seem unstable, most of all where that element is among its competing phases.", "Plain r²SCAN's moments in the antiferromagnetic metals that we tested were about right where the measured ones are large, but 1 to 2 μB too high where those are about 2 μB or less. Plain r²SCAN also gives moments, small or large, to many metals that have no magnetic order."], "caution": "Some of these results are doubtful; see the notes after them.", "structure": {"cell": {"a": 3.921, "c": 12.603}, "sites": [["Ba", "2a", 0, 0, 0], ["Fe", "2c", 0, 0.5, 0.25], ["Ru", "2d", 0, 0.5, 0.75], ["P", "4e", 0, 0, 0.3453]], "relaxed_in": "r²SCAN", "starting_structure": "a calculated one from the Alexandria database"}, "values": {"magnetic_order": "antiferromagnetic", "kind_of_order_is_decided_in_this_method": true, "net_moment_μB_per_formula_unit": 0.0, "site_moments_μB": {"Fe": [2.21, -2.21]}, "list_of_orders": [{"order": "the ground state's order (spins opposed in all of the Fe–Fe pairs at 3.92 Å and half at 6.88 Å)", "energy_meV_per_magnetic_atom": -172}, {"order": "spins opposed in half of the Fe–Fe pairs at 3.92 Å and half at 6.88 Å", "energy_meV_per_magnetic_atom": -59}, {"order": "parallel spins (1.3 μB on Fe)", "energy_meV_per_magnetic_atom": 0}, {"order": "spins opposed in none of the Fe–Fe pairs at 3.92 Å and all at 6.88 Å (1.3 μB on Fe)", "energy_meV_per_magnetic_atom": 1.3}]}, "ground_state": {"method": "r²SCAN", "program": "dft", "energy_above_hull_meV_per_atom": 48}, "notes_on_the_results": {"notes": ["By their coarse meshes of k-points, the list's energies can be several meV off.", "Spins are opposed in all of the Fe–Fe pairs at 3.92 Å and in none at 5.55 Å. The spins form alternating (110) layers, 2.8 Å apart.", "This is the lowest state found from 15 collinear starts. The list's distances and energies, per Fe, are from rougher runs with fewer k-points, on one structure close to the final one. With the two compared states relaxed and with the full k-points, this state lies 129 meV per Fe below parallel spins."]}}